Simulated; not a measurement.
{"formula": "C18H15BrF3NO", "space_group": "P1", "property": "electric field gradients and quadrupole couplings", "method": {"name": "r²SCAN+rVV10", "program": "dft", "known_error": "In our tests on 74 crystals, 83 quadrupole couplings of various elements lay typically 10% from the measured ones, and within 25% four times in five, though small ones can be far off."}, "notes": ["The gradients are for atoms at rest. Vzz is the tensor's principal value of largest size. A coupling is the size of eQVzz/h, for the isotope's tabulated quadrupole moment Q (Stone, IAEA, INDC(NDS)-0833, 2021). A site's number counts its element's sites in the structure's order.", "Our tests had no ²H, and no ¹⁴N in a molecule. Where water or a CH₃, NH₃ or NH₄ group turns, a measured coupling is an average, and can be far smaller.", "The remaining notes are on the crystal's structure and ground state.", "In a crystal of molecules, the gap in r²SCAN+rVV10 was typically 35 to 45% narrower than by G₀W₀ in our tests."], "caution": "Some of these results are doubtful; see the notes after them.", "values": {"sites": {"C1": {"Vzz_1e21_V_per_m2": 2.76, "asymmetry": 0.15}, "C2": {"Vzz_1e21_V_per_m2": -0.83, "asymmetry": 0.93}, "C3": {"Vzz_1e21_V_per_m2": 3.14, "asymmetry": 0.07}, "C4": {"Vzz_1e21_V_per_m2": 3.55, "asymmetry": 0.56}, "C5": {"Vzz_1e21_V_per_m2": 3.91, "asymmetry": 0.25}, "C6": {"Vzz_1e21_V_per_m2": -0.69, "asymmetry": 0.54}, "C7": {"Vzz_1e21_V_per_m2": 2.54, "asymmetry": 0.62}, "C8": {"Vzz_1e21_V_per_m2": 2.96, "asymmetry": 0.14}, "C9": {"Vzz_1e21_V_per_m2": 2.78, "asymmetry": 0.19}, "C10": {"Vzz_1e21_V_per_m2": 3.08, "asymmetry": 0.1}, "C11": {"Vzz_1e21_V_per_m2": 2.64, "asymmetry": 0.21}, "C12": {"Vzz_1e21_V_per_m2": 2.48, "asymmetry": 0.13}, "C13": {"Vzz_1e21_V_per_m2": -3.4, "asymmetry": 0.86}, "C14": {"Vzz_1e21_V_per_m2": -2.88, "asymmetry": 0.05}, "C15": {"Vzz_1e21_V_per_m2": -4.24, "asymmetry": 0.03}, "C16": {"Vzz_1e21_V_per_m2": -1.82, "asymmetry": 0.46}, "C17": {"Vzz_1e21_V_per_m2": 2.64, "asymmetry": 0.2}, "C18": {"Vzz_1e21_V_per_m2": 2.62, "asymmetry": 0.19}, "H1": {"Vzz_1e21_V_per_m2": 2.84, "asymmetry": 0.07, "isotope": "2H", "quadrupole_coupling_size_MHz": 0.196, "highest_NQR_line_MHz": 0.151}, "H2": {"Vzz_1e21_V_per_m2": 2.69, "asymmetry": 0.03, "isotope": "2H", "quadrupole_coupling_size_MHz": 0.186, "highest_NQR_line_MHz": 0.141}, "H3": {"Vzz_1e21_V_per_m2": 2.91, "asymmetry": 0.06, "isotope": "2H", "quadrupole_coupling_size_MHz": 0.201, "highest_NQR_line_MHz": 0.154}, "H4": {"Vzz_1e21_V_per_m2": 2.75, "asymmetry": 0.05, "isotope": "2H", "quadrupole_coupling_size_MHz": 0.19, "highest_NQR_line_MHz": 0.145}, "H5": {"Vzz_1e21_V_per_m2": 2.89, "asymmetry": 0.06, "isotope": "2H", "quadrupole_coupling_size_MHz": 0.2, "highest_NQR_line_MHz": 0.153}, "H6": {"Vzz_1e21_V_per_m2": 2.64, "asymmetry": 0.02, "isotope": "2H", "quadrupole_coupling_size_MHz": 0.182, "highest_NQR_line_MHz": 0.138}, "H7": {"Vzz_1e21_V_per_m2": 2.84, "asymmetry": 0.07, "isotope": "2H", "quadrupole_coupling_size_MHz": 0.196, "highest_NQR_line_MHz": 0.151}, "H8": {"Vzz_1e21_V_per_m2": 2.85, "asymmetry": 0.08, "isotope": "2H", "quadrupole_coupling_size_MHz": 0.197, "highest_NQR_line_MHz": 0.152}, "H9": {"Vzz_1e21_V_per_m2": 2.86, "asymmetry": 0.07, "isotope": "2H", "quadrupole_coupling_size_MHz": 0.198, "highest_NQR_line_MHz": 0.152}, "H10": {"Vzz_1e21_V_per_m2": 2.87, "asymmetry": 0.06, "isotope": "2H", "quadrupole_coupling_size_MHz": 0.198, "highest_NQR_line_MHz": 0.152}, "H11": {"Vzz_1e21_V_per_m2": 3.14, "asymmetry": 0.21, "isotope": "2H", "quadrupole_coupling_size_MHz": 0.217, "highest_NQR_line_MHz": 0.174}, "H12": {"Vzz_1e21_V_per_m2": 2.82, "asymmetry": 0.1, "isotope": "2H", "quadrupole_coupling_size_MHz": 0.195, "highest_NQR_line_MHz": 0.151}, "H13": {"Vzz_1e21_V_per_m2": 2.69, "asymmetry": 0.05, "isotope": "2H", "quadrupole_coupling_size_MHz": 0.186, "highest_NQR_line_MHz": 0.142}, "H14": {"Vzz_1e21_V_per_m2": 2.84, "asymmetry": 0.07, "isotope": "2H", "quadrupole_coupling_size_MHz": 0.196, "highest_NQR_line_MHz": 0.151}, "H15": {"Vzz_1e21_V_per_m2": 2.86, "asymmetry": 0.06, "isotope": "2H", "quadrupole_coupling_size_MHz": 0.198, "highest_NQR_line_MHz": 0.151}, "O": {"Vzz_1e21_V_per_m2": -14.8, "asymmetry": 0.32, "isotope": "17O", "quadrupole_coupling_size_MHz": 9.16, "highest_NQR_line_MHz": 2.7}, "N": {"Vzz_1e21_V_per_m2": -6.99, "asymmetry": 0.37, "isotope": "14N", "quadrupole_coupling_size_MHz": 3.46, "highest_NQR_line_MHz": 2.91}, "Br": {"Vzz_1e21_V_per_m2": 72.0, "asymmetry": 0.09, "Vzz_axis": "towards a neighbouring C", "isotope": "79Br", "quadrupole_coupling_size_MHz": 537, "highest_NQR_line_MHz": 269}, "F1": {"Vzz_1e21_V_per_m2": 26.9, "asymmetry": 0.05}, "F2": {"Vzz_1e21_V_per_m2": 27.1, "asymmetry": 0.05}, "F3": {"Vzz_1e21_V_per_m2": 27.4, "asymmetry": 0.04}}}, "structure": {"cell": {"a": 4.945, "b": 8.098, "c": 10.236, "alpha": 101.13, "beta": 101.77, "gamma": 90.75}, "sites": [["C", "1a", 0, 0, 0], ["C", "1a", 0.0109, 0.6832, 0.7278], ["C", "1a", 0.0191, 0.0409, 0.1403], ["C", "1a", 0.0486, 0.6239, 0.5833], ["C", "1a", 0.0877, 0.9942, 0.7259], ["C", "1a", 0.1769, 0.8503, 0.7936], ["C", "1a", 0.1896, 0.8963, 0.9458], ["C", "1a", 0.2273, 0.9782, 0.2276], ["C", "1a", 0.3966, 0.833, 0.0344], ["C", "1a", 0.4158, 0.8734, 0.1742], ["C", "1a", 0.5112, 0.3666, 0.1356], ["C", "1a", 0.5622, 0.4097, 0.2767], ["C", "1a", 0.6848, 0.436, 0.0675], ["C", "1a", 0.7842, 0.5213, 0.3483], ["C", "1a", 0.8089, 0.1461, 0.5649], ["C", "1a", 0.8651, -0.0034, 0.6283], ["C", "1a", 0.9078, 0.5457, 0.1366], ["C", "1a", 0.9582, 0.5882, 0.2777], ["H", "1a", 0.0407, 0.6, 0.0822], ["H", "1a", 0.091, 0.5875, 0.7856], ["H", "1a", 0.1297, 0.6751, 0.3323], ["H", "1a", 0.2232, 0.1075, 0.7624], ["H", "1a", 0.2428, 0.0116, 0.3367], ["H", "1a", 0.3903, 0.8299, 0.7813], ["H", "1a", 0.3383, 0.2803, 0.0805], ["H", "1a", 0.4267, 0.358, 0.3315], ["H", "1a", 0.5466, 0.7535, -0.0066], ["H", "1a", 0.5808, 0.8247, 0.2412], ["H", "1a", 0.6334, 0.5694, 0.5244], ["H", "1a", 0.7148, 0.8912, 0.5857], ["H", "1a", 0.7922, 0.693, 0.7316], ["H", "1a", 0.8379, 0.0509, 0.9328], ["H", "1a", 0.8712, 0.1221, 0.1811], ["O", "1a", 0.2797, 0.6256, 0.5557], ["N", "1a", 0.8126, 0.5711, 0.49], ["Br", "1a", 0.6125, 0.3825, 0.8737], ["F", "1a", 0.5509, 0.2002, 0.5686], ["F", "1a", 0.8203, 0.1109, 0.4313], ["F", "1a", 0.9878, 0.2783, 0.6241]], "relaxed_in": "r²SCAN+rVV10", "starting_structure": "a measured one from the Crystallography Open Database"}, "ground_state": {"method": "r²SCAN+rVV10", "program": "dft", "energy_above_hull_meV_per_atom": 237, "magnetic_order": "none"}, "notes_on_the_results": {"notes": ["By Löwdin's projections, Br's p orbital along the axis of Vzz holds 1.21 electrons, and the two across it 1.94 each on average. These counts move charge from anions to cations, so they compare only between sites with like neighbours, and to about 0.03 electron. In our tests such counts followed large changes of a gradient, but not always those of about 10%.", "Where the asymmetry is near 1, Vzz's sign and axis say little.", "The remaining notes are on the crystal's structure and ground state.", "Its volume ends 6% smaller than in the measured structure from which it began. The calculation leaves out thermal and zero-point expansion."]}, "run_times": {"this_property": ["r²SCAN+rVV10 single point with electric field gradients (39 atoms, 96 k-points): 28 s on 16 vCPUs (AMD EPYC).", "r²SCAN+rVV10 single point (39 atoms, 96 k-points): 37 s on 16 vCPUs (AMD EPYC).", "Together these used 17 vCPU-minutes."]}}